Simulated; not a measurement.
{"material": "amorphous SiO₂/largely crystalline HfO₂ with an oxide layer of 50% Ac and 50% Sn", "family": "dipole layers between amorphous silica and largely crystalline hafnia", "design": {"dopant": "Ac", "codopant": "Sn", "share": 50}, "added_cations_1e14_per_cm2": {"Ac": 3.63, "Sn": 3.63}, "method": "Learned potentials made this structure. NEP89 quenched the two films, and PET-MAD relaxed them, and then, with every mass set to 25 u, melted the middle of the stack at 5000 K, held it at 3200 K for 4.5 ps, cooled it to 1400 K in 9 ps and then to 100 K, and relaxed it. r²SCAN at 500 eV (PAW, Γ point, dipole correction) then relaxed it for up to 12 steps, towards 0.12 eV/Å. Atoms tagged 0 stayed where the potentials put them, and those tagged 2 moved as one body. The undoped stacks' and crystalline oxides' values were calculated beforehand in the DFT code, with the same PAW files. A threshold shift is the vacuum step of a blank, which is the same stack with a layer of HfO₂, less this stack's.", "check_against_measurements": "This method missed its check: for six elements, differences between mean shifts were 0.32 V off, where 0.25 was allowed and predicting no change gives 0.44. That supports a large change's direction, and not its size. The other quantities are unchecked. No measured shift was compared for Ac. No measured shift was compared for Sn.", "limits": "There is no silicon channel, gate metal or fixed charge, and the layer was put at the interface by hand. The potentials have no explicit long-range electrostatics. PET-MAD's energies favour large dipoles more than r²SCAN's do, so it probably exaggerates differences between layers. The slab's free faces can set its gap. The melt's height is fixed by an assumed volume for each oxide, which the added thickness mostly repeats.", "note": "This is one small glass. Its step scatters from glass to glass by 0.6 to 1.2 V, depending on the layer, so only the mean of many is a prediction. A state's shares are as the DFT code divides it among the atoms, and another division would give other shares.", "zero_of_the_shifts": "The blank only adds HfO₂ to HfO₂, which should shift nothing, yet its vacuum step lies 0.26 ± 0.05 V from that of the stack with no layer, for an unknown cause. So the zero of these shifts is unsure by about that much, and those from the blank were mostly more negative than the measured ones.", "threshold_shift_of_all_cells_V": {"mean": -0.503, "standard_error": 0.077, "cells": 111, "mean_from_the_stack_with_no_layer": -0.244}, "r2SCAN": {"vacuum_step_hafnia_less_silica_eV": -1.076, "slab_gap_eV": 3.353, "highest_filled_state_shares": {"Si": 0.01, "O": 0.94, "Hf": 0.02, "Ac": 0.03, "Sn": 0.01}, "lowest_empty_state_shares": {"Si": 0.03, "O": 0.58, "Hf": 0.03, "Ac": 0.02, "Sn": 0.34}, "threshold_shift_V": -0.776, "largest_force_left_eV_per_angstrom": 0.901, "dopants": {"Ac": {"effective_coordination_number": 6.0, "oxygen_bond_angstrom": 2.558, "share_of_its_oxygens_on_Si": 0.27, "share_of_its_oxygens_on_Hf": 0.64}, "Sn": {"effective_coordination_number": 4.7, "oxygen_bond_angstrom": 2.008, "share_of_its_oxygens_on_Si": 0.31, "share_of_its_oxygens_on_Hf": 0.44}}, "Si_O_Si_bridges": 43, "oxygens_on_one_Si": 10, "O_O_bonds": 0}, "structure_from_the_learned_potentials": {"cell_angstrom": [10.5, 10.5, 30.0], "elements": "Si Si Si O O O O O Si O O O O O O O O O Si O Si O O O Si O O O O O Si O Si O O Si Si O Si Si Si O O O Si O O O Si O O Si O Si Si O O O O O O O O Si O O O Si Si O Si Si Hf O O Hf Hf O Hf O O O O O O Hf O Hf O Hf Hf O O Hf Hf O O O O Hf O O Hf O O O O Hf Hf Hf O Hf O O O O O Hf O O O O O Hf O Hf Hf O Hf O O O Hf O Hf O O O O O Hf O O O O Ac O O O Ac O Sn O Sn O Ac O O Sn O O Sn O O O Ac", "tags": "1010001100100101101101001010101101011000111101100110110100011001010110001221222122211212222212121222111211211122111121211121212211112222212111211111111111111111111111", "positions_angstrom": [[5.109, 7.975, 11.572], [5.356, 6.507, 6.037], [5.372, 1.86, 9.38], [4.18, 5.397, 5.876], [1.628, 4.806, 5.804], [1.114, 8.47, 7.971], [4.472, 2.926, 10.193], [3.811, 1.338, 15.748], [8.049, 5.33, 6.249], [6.78, 2.412, 8.702], [9.63, 10.034, 14.783], [6.089, 2.103, 6.185], [2.906, 4.525, 8.1], [1.161, 9.891, 12.992], [0.042, 10.028, 6.172], [8.2, 10.341, 12.557], [3.744, 7.188, 11.952], [6.75, 5.894, 5.444], [3.223, 5.548, 9.294], [6.421, 7.21, 12.116], [1.043, 8.726, 6.379], [5.352, 8.174, 9.986], [2.514, 9.02, 5.82], [9.442, 9.755, 8.505], [0.22, 1.934, 9.65], [4.476, 9.098, 7.723], [3.043, 10.386, 11.15], [7.927, 3.803, 6.757], [0.838, 2.858, 16.899], [8.487, 1.21, 6.954], [9.833, 3.921, 10.574], [0.809, 1.029, 10.82], [0.017, 8.71, 9.129], [9.888, 4.34, 12.122], [3.513, 2.834, 6.163], [0.467, 9.203, 14.319], [8.144, 9.929, 14.083], [0.571, 7.324, 5.718], [4.574, 1.642, 6.536], [4.758, 7.742, 8.557], [4.489, 0.307, 11.746], [9.213, 2.377, 10.339], [5.586, 0.723, 10.549], [6.287, 7.78, 17.133], [0.358, 5.767, 6.158], [0.725, 3.48, 9.808], [0.811, 9.033, 10.496], [5.62, 6.753, 7.62], [9.351, 6.058, 8.683], [2.202, 5.538, 10.552], [8.939, 4.958, 9.758], [4.083, 9.208, 6.142], [4.71, 5.378, 9.977], [2.867, 5.814, 12.027], [9.804, 0.37, 7.376], [9.666, 7.395, 9.506], [4.896, 7.964, 5.418], [0.142, 5.61, 7.778], [4.504, 1.344, 8.141], [8.134, 6.017, 13.743], [3.922, 4.538, 12.32], [0.369, 1.413, 8.081], [4.37, 0.25, 5.719], [5.008, 4.199, 11.069], [9.456, 5.36, 5.422], [1.702, 5.921, 13.089], [3.315, 7.041, 8.724], [1.461, 10.185, 11.43], [6.857, 7.035, 13.646], [8.207, 6.273, 7.569], [3.06, 4.377, 6.477], [7.349, 2.369, 7.166], [4.853, 5.996, 16.359], [9.979, 5.148, 24.526], [6.483, 7.954, 24.581], [8.325, 5.019, 20.46], [1.233, 9.106, 24.15], [9.981, 10.397, 24.527], [8.23, 3.855, 24.155], [3.868, 4.273, 15.951], [1.231, 7.636, 22.76], [1.23, 5.111, 22.568], [2.98, 5.148, 24.522], [8.457, 1.136, 18.82], [6.448, 6.044, 20.812], [2.981, 1.272, 23.052], [7.145, 0.43, 14.897], [8.233, 9.104, 24.155], [6.478, 2.705, 24.582], [6.48, 1.268, 23.057], [1.23, 3.856, 24.15], [8.229, 2.384, 22.768], [6.492, 0.746, 20.777], [2.982, 6.522, 23.052], [8.466, 10.45, 20.463], [4.739, 10.361, 22.569], [3.032, 6.27, 20.984], [2.982, 7.958, 24.577], [4.736, 5.112, 22.57], [4.731, 3.855, 24.152], [1.076, 6.791, 18.901], [6.27, 2.054, 17.041], [1.22, 0.134, 20.321], [8.232, 7.635, 22.766], [8.743, 3.524, 17.231], [6.728, 5.045, 16.366], [8.23, 5.108, 22.572], [1.742, 8.225, 17.393], [9.701, 7.691, 19.292], [7.292, 3.23, 15.832], [4.734, 7.636, 22.764], [9.979, 1.269, 23.054], [10.192, 9.254, 20.39], [10.171, 4.121, 19.8], [9.928, 6.398, 20.944], [8.238, 6.28, 18.818], [8.23, 10.359, 22.572], [6.309, 7.374, 19.07], [6.48, 5.146, 24.529], [9.994, 1.175, 21.0], [2.125, 9.529, 18.831], [5.084, 9.412, 12.353], [1.229, 10.361, 22.568], [6.485, 2.043, 19.005], [9.984, 7.957, 24.578], [4.672, 10.28, 20.401], [4.735, 9.106, 24.152], [1.229, 2.384, 22.76], [1.298, 5.398, 20.333], [4.952, 0.527, 18.583], [4.926, 8.443, 19.964], [7.541, 3.364, 20.023], [6.482, 6.519, 23.056], [4.732, 2.386, 22.762], [9.98, 6.52, 23.053], [6.482, 10.396, 24.53], [2.982, 10.398, 24.52], [5.008, 5.8, 18.553], [2.979, 2.708, 24.576], [7.822, 8.754, 19.55], [4.492, 4.964, 20.295], [3.026, 0.843, 20.908], [9.981, 2.707, 24.579], [5.94, 3.094, 14.33], [1.477, 9.098, 15.573], [7.464, 2.106, 12.528], [4.504, 1.469, 12.846], [10.269, 7.781, 13.929], [10.346, 5.202, 15.142], [8.554, 6.652, 16.223], [1.058, 1.557, 18.982], [3.918, 2.822, 14.369], [5.585, 6.679, 14.576], [0.28, 3.259, 15.079], [1.903, 2.873, 14.033], [5.356, 10.153, 16.174], [4.922, 3.116, 19.636], [7.47, 8.417, 14.378], [9.946, 2.61, 18.468], [3.407, 7.377, 16.768], [6.485, 3.983, 11.529], [10.222, 5.93, 13.291], [8.914, 2.791, 14.513], [10.088, 8.153, 17.402], [2.645, 4.246, 19.509], [3.117, 2.514, 17.819]]}, "structure_after_r2SCAN": {"cell_angstrom": [10.5, 10.5, 30.0], "elements": "Si Si Si O O O O O Si O O O O O O O O O Si O Si O O O Si O O O O O Si O Si O O Si Si O Si Si Si O O O Si O O O Si O O Si O Si Si O O O O O O O O Si O O O Si Si O Si Si Hf O O Hf Hf O Hf O O O O O O Hf O Hf O Hf Hf O O Hf Hf O O O O Hf O O Hf O O O O Hf Hf Hf O Hf O O O O O Hf O O O O O Hf O Hf Hf O Hf O O O Hf O Hf O O O O O Hf O O O O Ac O O O Ac O Sn O Sn O Ac O O Sn O O Sn O O O Ac", "tags": "1010001100100101101101001010101101011000111101100110110100011001010110001221222122211212222212121222111211211122111121211121212211112222212111211111111111111111111111", "positions_angstrom": [[5.288, 7.897, 11.567], [5.356, 6.507, 6.037], [5.401, 1.82, 9.366], [4.18, 5.397, 5.876], [1.628, 4.806, 5.804], [1.114, 8.47, 7.971], [4.518, 2.865, 10.199], [4.16, 0.758, 15.543], [8.049, 5.33, 6.249], [6.78, 2.412, 8.702], [10.01, 9.81, 14.881], [6.089, 2.103, 6.185], [2.906, 4.525, 8.1], [1.399, 9.796, 12.967], [0.042, 10.028, 6.172], [8.538, 10.301, 12.682], [3.936, 7.126, 11.997], [6.75, 5.894, 5.444], [3.29, 5.529, 9.294], [6.625, 7.16, 12.082], [1.043, 8.726, 6.379], [5.421, 8.12, 9.971], [2.514, 9.02, 5.82], [9.442, 9.755, 8.505], [0.376, 1.9, 9.645], [4.476, 9.098, 7.723], [3.196, 10.19, 11.048], [7.927, 3.803, 6.757], [1.101, 2.461, 16.784], [8.487, 1.21, 6.954], [9.986, 3.878, 10.519], [1.049, 1.009, 10.786], [0.017, 8.71, 9.129], [10.144, 4.22, 12.066], [3.513, 2.834, 6.163], [0.812, 8.984, 14.292], [8.509, 9.85, 14.198], [0.571, 7.324, 5.718], [4.574, 1.642, 6.536], [4.758, 7.742, 8.557], [4.62, 0.179, 11.644], [9.372, 2.321, 10.308], [5.695, 0.62, 10.44], [6.758, 7.231, 17.166], [0.358, 5.767, 6.158], [0.865, 3.45, 9.736], [0.816, 9.028, 10.491], [5.62, 6.753, 7.62], [9.351, 6.058, 8.683], [2.348, 5.505, 10.613], [9.053, 4.916, 9.756], [4.083, 9.208, 6.142], [4.811, 5.313, 9.879], [3.104, 5.722, 12.062], [9.804, 0.37, 7.376], [9.659, 7.398, 9.499], [4.896, 7.964, 5.418], [0.142, 5.61, 7.778], [4.504, 1.344, 8.141], [8.483, 5.958, 13.55], [4.193, 4.505, 12.275], [0.369, 1.413, 8.081], [4.37, 0.25, 5.719], [5.169, 4.147, 10.984], [9.456, 5.36, 5.422], [2.012, 5.731, 13.207], [3.315, 7.041, 8.724], [1.612, 10.108, 11.394], [7.185, 6.929, 13.57], [8.207, 6.273, 7.569], [3.06, 4.377, 6.477], [7.349, 2.369, 7.166], [5.377, 5.478, 16.334], [10.639, 4.424, 24.411], [7.143, 7.23, 24.466], [8.94, 4.324, 20.324], [1.893, 8.382, 24.035], [10.641, 9.674, 24.412], [8.89, 3.131, 24.04], [4.272, 3.837, 15.92], [1.891, 6.912, 22.645], [1.89, 4.387, 22.453], [3.64, 4.424, 24.406], [9.062, 0.322, 18.704], [7.063, 5.348, 20.717], [3.641, 0.548, 22.936], [7.544, 0.284, 15.141], [8.893, 8.381, 24.04], [7.138, 1.981, 24.467], [7.14, 0.545, 22.942], [1.891, 3.132, 24.035], [8.889, 1.66, 22.653], [7.168, 0.123, 20.697], [3.642, 5.798, 22.937], [9.071, 9.738, 20.369], [5.4, 9.637, 22.454], [3.67, 5.565, 20.875], [3.642, 7.234, 24.462], [5.396, 4.388, 22.455], [5.392, 3.131, 24.037], [1.734, 6.178, 18.772], [6.24, 1.857, 17.019], [1.831, -0.501, 20.155], [8.892, 6.911, 22.651], [8.744, 2.472, 17.444], [7.248, 4.564, 16.196], [8.89, 4.384, 22.456], [2.254, 7.694, 17.216], [10.32, 6.984, 19.188], [7.547, 2.616, 15.749], [5.394, 6.912, 22.648], [10.639, 0.545, 22.939], [10.86, 8.582, 20.213], [10.758, 3.468, 19.584], [10.575, 5.691, 20.825], [8.826, 5.606, 18.677], [8.89, 9.635, 22.457], [6.882, 6.735, 19.089], [7.14, 4.422, 24.414], [10.625, 0.483, 20.884], [2.737, 8.982, 18.592], [5.278, 9.348, 12.319], [1.89, 9.637, 22.453], [7.203, 1.501, 18.735], [10.644, 7.233, 24.463], [5.37, 9.744, 20.261], [5.395, 8.382, 24.037], [1.889, 1.66, 22.646], [1.943, 4.759, 20.185], [5.81, -0.222, 18.388], [5.595, 7.868, 20.014], [8.146, 2.634, 20.125], [7.142, 5.795, 22.94], [5.392, 1.662, 22.647], [10.64, 5.796, 22.938], [7.142, 9.672, 24.416], [3.642, 9.674, 24.405], [5.565, 5.181, 18.479], [3.639, 1.984, 24.461], [8.458, 8.007, 19.551], [5.13, 4.221, 20.206], [3.653, 0.193, 20.754], [10.642, 1.983, 24.464], [6.246, 2.713, 14.219], [1.901, 8.709, 15.454], [7.668, 1.978, 12.328], [4.635, 1.397, 12.653], [10.548, 7.628, 13.81], [10.629, 4.884, 15.046], [8.851, 6.411, 16.085], [1.574, 0.895, 18.776], [4.236, 2.403, 14.382], [6.044, 6.439, 14.603], [0.606, 2.943, 14.955], [2.25, 2.589, 13.978], [5.65, 9.407, 16.028], [5.556, 2.381, 19.597], [7.71, 8.343, 14.352], [10.406, 1.9, 18.353], [3.988, 6.98, 16.6], [6.67, 3.89, 11.341], [10.536, 5.759, 13.251], [9.237, 2.465, 14.458], [10.652, 7.531, 17.314], [3.274, 3.562, 19.415], [3.736, 1.878, 17.742]]}, "run_times": ["melt and quench of 2 cells with the learned potential PET-MAD, 64 runs (166 atoms): 2,729 to 7,114 s each on 4 vCPUs (AMD EPYC, Intel Xeon).", "r²SCAN relaxation, 127 runs (166 atoms): 375 to 3,554 s each on 16 vCPUs (AMD EPYC, Intel Xeon).", "HSE06 single point, 3 runs (166 atoms): 745 to 1,917 s each on 16 vCPUs (AMD EPYC, Intel Xeon)."]}